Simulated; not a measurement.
{"formula": "BaGa2O3S", "space_group": "Imm2", "property": "surface energy and band edges", "of": {"face": "(0 1 0)", "terminations": ["Ba2S2, with 2 O at 1.70 Å beneath it as cut", "2 O, with 2 Ga at 0.16 Å beneath it as cut"]}, "method": {"name": "r²SCAN on a slab, with HSE06 for the band edges that are marked so", "program": "dft", "known_error": "In our tests on ten faces, ionisation energies were on average 0.4 eV off in HSE06 and 0.8 in r²SCAN, and up to 1.1 and 1.7 too low (MgO), and seven faces' affinities 0.3 and 0.4 eV off on average, and up to 0.9 and 1.2; the surface energy is untested."}, "notes": ["The band edges are the crystal's own, and leave out the face's states in the gap, which either side may hold.", "The cut breaks 12.2 Ba–O (2.77 to 3.05 Å) and 4.1 Ga–S (2.27 Å) bonds per nm², for the two new faces together.", "The slab's two sides differ, so its energy and stress are their means, and any pair of numbers is in the order of the terminations.", "The slab is bare and stoichiometric. A learned potential (PET-OMat) chose its cut and starting positions, from which r²SCAN relaxed it, with its middle held. A reconstruction may have been missed.", "The remaining notes are on the crystal's structure and ground state.", "The gap in r²SCAN is typically 20 to 30% too narrow, by our tests."], "values": {"mean_surface_energy_J_per_m2": 0.72, "ionisation_energy_eV": [5.68, 7.13], "electron_affinity_eV": [2.09, 3.54], "ionisation_energy_hse06_eV": [6.2, 7.63], "electron_affinity_hse06_eV": [1.82, 3.25], "filled_surface_states_above_valence_top_eV": 0.7, "mean_tensile_surface_stress_averaged_over_directions_N_per_m": 0.2, "outer_atoms_move_out_from_slab_middle_A": [{"S": 0.26, "Ba": -0.26}, {"O": 0.05}]}, "structure": {"cell": {"a": 8.957, "b": 9.911, "c": 5.509}, "sites": [["Ba", "2a", 0, 0, 0], ["Ba", "2b", 0, 0.5, 0.3278], ["Ga", "8e", 0.1951, 0.1879, 0.4879], ["O", "4d", 0, 0.2017, 0.3883], ["O", "8e", 0.2176, 0.1717, 0.8188], ["S", "4c", 0.304, 0, 0.3303]], "relaxed_in": "r²SCAN", "starting_structure": "a calculated one, made by putting other elements into a structure from the Materials Project or the Crystallography Open Database and relaxing it with the learned potential PET-OMat", "slab": {"atoms": 70, "thickness_A": 24.8, "surface_cell": {"a": 5.51, "b": 8.96, "gamma": 90.0}}}, "ground_state": {"method": "r²SCAN", "program": "dft", "energy_above_hull_meV_per_atom": 14, "magnetic_order": "none"}, "run_times": {"this_property": ["The learned potential PET-OMat, first guess at the structure, which DFT may not use (14 atoms): 12 s on 4 vCPUs (AMD EPYC).", "The learned potential PET-OMat, screening and relaxations of candidate slabs, 4 runs (at most 128 atoms): from 2.2 min (1 face) to 6.2 min (12 faces) on 16 vCPUs, summing to 14 min.", "r²SCAN single point, 12 runs: from 14 s (28 atoms, 12 k-points, cell with vacuum) to 4.8 min (84 atoms, 48 k-points, cell with vacuum) on 16 vCPUs (AMD EPYC), summing to 13 min.", "r²SCAN single point, 9 runs: from 12 s (14 atoms, 48 k-points) to 58 s (42 atoms, 12 k-points, cell with vacuum) on 4 vCPUs, summing to 4.3 min.", "r²SCAN relaxation in a fixed cell (42 atoms, 6 k-points, cell with vacuum, 5 steps): 5 s on one H100 GPU.", "r²SCAN relaxation in a fixed cell, 5 runs (cell with vacuum): from 25 s (42 atoms, 6 k-points, 6 steps) to 50 s (70 atoms, 6 k-points, 8 steps) on 16 vCPUs (AMD EPYC), summing to 3.1 min.", "r²SCAN single point with band energies, 3 runs (12 k-points, cell with vacuum): from 53 s (42 atoms, bands at 29 k-points) to 1.8 min (70 atoms, bands at 22 k-points) on 16 vCPUs, summing to 4.2 min.", "r²SCAN single point with band energies, 2 runs (14 atoms, bands at 1 k-point): 10 s (32 k-points) and 12 s (45 k-points) on 4 vCPUs (AMD EPYC).", "HSE06 single point with band energies (14 atoms, 32 k-points, bands at 2 k-points): 18 s on 16 vCPUs (AMD EPYC).", "HSE06 single point, 3 runs (6 k-points, cell with vacuum): from 55 s (28 atoms) to 84 s (42 atoms) on 16 vCPUs (AMD EPYC), summing to 3.6 min.", "Together these used 10 vCPU-hours and 5 s of an H100.", "These runs were for 5 cuts of its faces together."]}}